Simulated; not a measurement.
{"material": "amorphous Co₇₉Ta₁₁Fe₁₀", "nominal_atomic_percent": {"Co": 79.0, "Fe": 10.0, "Ta": 11.0}, "how_its_cells_were_made": "The learned potential PET-OMat-S 1.0 cooled 4 melts of about 100 atoms (starting temperature 1700 to 2100 K) at 14 to 150 K/ps, with its pressure corrected to DFT's, to 45% of their starting temperature, and then to 300 K in a few ps. VASP, in r²SCAN at one k-point, with collinear spin from a ferromagnetic start, then relaxed each glass's atoms and volume at 0 K. So fast a quench leaves more disorder than a real glass has, and the composition may really crystallise or unmix.", "cell": "Number 1 of 4. One cell's values scatter about the glass's.", "atoms_in_the_cell": {"Co": 79, "Fe": 10, "Ta": 11}, "structure": {"method": "A learned potential's quench, relaxed in r²SCAN by VASP.", "cubic_cell_side_angstrom": 10.564, "positions_angstrom": {"Co": [[10.55, 2.77, 4.87], [5.77, 4.0, 9.05], [3.5, 0.34, 10.16], [6.13, 6.74, 9.28], [8.82, 1.27, 5.87], [5.21, 2.35, 7.53], [6.09, 9.87, 1.67], [0.63, 1.25, 6.96], [7.61, 9.89, 6.69], [6.62, 6.17, 4.68], [10.37, 8.1, 1.37], [8.45, 2.64, 3.95], [3.45, 3.87, 7.96], [5.18, 8.26, 7.81], [7.37, 8.8, 8.78], [4.59, 2.32, 3.44], [3.62, 6.03, 1.8], [9.24, 8.73, 3.27], [8.74, 6.71, 9.16], [6.91, 8.23, 3.1], [2.33, 5.01, 10.11], [0.7, 2.08, 2.55], [0.43, 6.98, 9.99], [2.36, 3.19, 4.18], [4.12, 5.98, 8.26], [5.58, 1.61, 9.72], [1.89, 9.79, 6.49], [8.5, 6.37, 2.82], [7.37, 3.56, 6.07], [1.8, 1.71, 0.27], [4.72, 5.34, 0.01], [2.84, 7.59, 7.26], [1.33, 0.94, 4.69], [8.43, 10.17, 1.67], [7.91, 3.06, 10.09], [6.2, 8.7, 5.35], [1.18, 0.29, 9.0], [9.37, 5.85, 6.84], [7.7, 4.82, 8.21], [4.46, 3.34, 5.61], [3.7, 9.46, 1.57], [1.62, 9.38, 0.29], [0.19, 3.53, 0.63], [1.37, 3.02, 8.86], [9.93, 4.69, 9.32], [1.03, 8.57, 8.44], [8.9, 4.93, 4.68], [5.68, 4.94, 6.78], [9.38, 0.1, 8.0], [9.73, 9.23, 9.89], [2.13, 7.88, 2.28], [7.15, 6.95, 7.05], [7.63, 10.24, 4.17], [5.58, 0.03, 7.83], [9.55, 5.64, 0.88], [1.22, 5.91, 1.43], [2.68, 9.63, 4.07], [9.64, 0.71, 3.45], [8.1, 4.12, 2.1], [0.07, 4.35, 3.0], [2.44, 7.57, 4.99], [4.95, 10.37, 3.67], [0.54, 7.43, 6.3], [3.28, 9.54, 8.43], [7.32, 5.33, 0.12], [7.52, 1.95, 7.95], [2.24, 5.59, 3.63], [0.81, 9.82, 2.74], [3.68, 2.92, 10.04], [4.7, 1.16, 1.33], [5.33, 7.63, 0.97], [4.71, 6.89, 5.92], [1.91, 3.1, 6.46], [3.08, 1.35, 7.84], [4.14, 9.44, 5.98], [10.49, 0.43, 0.86], [0.7, 4.94, 5.4], [5.4, 9.44, 10.0], [3.51, 1.11, 5.41]], "Fe": [[2.77, 0.97, 2.68], [6.22, 5.9, 2.23], [3.05, 5.26, 5.91], [9.35, 8.23, 7.55], [8.41, 7.66, 5.18], [6.84, 1.39, 2.67], [8.96, 2.08, 1.45], [9.95, 1.88, 9.5], [4.46, 4.93, 3.81], [6.46, 3.78, 3.9]], "Ta": [[7.69, 0.36, 10.03], [0.2, 6.96, 3.83], [7.82, 7.92, 0.63], [1.28, 5.58, 7.91], [10.15, 9.71, 5.44], [9.72, 3.32, 7.21], [6.22, 1.29, 5.47], [4.49, 7.72, 3.5], [2.77, 3.64, 1.77], [5.75, 3.43, 1.22], [3.14, 7.51, 10.06]]}}, "density": {"method": "The volume that VASP's r²SCAN gave after the learned potential's quench.", "known_error": "Against 31 measured amorphous metals it was 3% high on average, and its root-mean-square error in a change was 9%.", "g_per_cm3": 10.1}}